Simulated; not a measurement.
{"formula": "BaPtCuZn", "space_group": "R3m", "property": "relaxed structure and formation energy", "method": {"name": "r²SCAN", "program": "our DFT code", "known_error": "On alloys and other crystals with few anions or none in our tests, it missed measured formation enthalpies by 0.05 eV per atom and volumes by 1.5% on average. Its competing phases and elements may have used any of our builds. Put on one zero, their energies agreed within 0.13 meV per atom in nine of ten, but about one magnetic run in fifty ended in another state."}, "notes": ["A learned potential took the relaxation's first steps, and DFT finished it. No distortion of lower symmetry was looked for, except any that an order of spins or orbitals brings, so the crystal may be unstable against one.", "The values with spin–orbit coupling rest on a further run, with no atom moved. All the others leave it out. In our tests on six compounds, our DFT code and VASP differed by 0.01 eV per atom on average in the coupling's effect on the formation energy.", "The hull is built from a list of measured and predicted phases of these elements, in the same method. Most of those were relaxed by a learned potential and then loosely by DFT, which in a few left the potential's cell as it was.", "In our tests the cohesive energies of 22 transition metals missed by 0.4 eV per atom on average, and a compound carries its elements' errors in proportion.", "The states at the Fermi level are averaged over about 0.1 eV.", "The formation energy is relative to bcc Ba, fcc Pt, fcc Cu and hcp Zn.", "Our list of phases has no other structure of this formula, so none was compared."], "structure": {"cell": {"a": 4.388, "c": 16.592}, "sites": [["Ba", "3a", 0, 0, 0], ["Pt", "3a", 0, 0, 0.1925], ["Cu", "3a", 0, 0, 0.8152], ["Zn", "3a", 0, 0, 0.5066]], "relaxed_in": "r²SCAN", "before_relaxation": {"source": "a calculated one from the Alexandria database", "space_group": "R3m", "cell": {"a": 4.436, "c": 16.771}, "sites": [["Ba", "3a", 0, 0, 0], ["Pt", "3a", 0, 0, 0.1938], ["Cu", "3a", 0, 0, 0.8137], ["Zn", "3a", 0, 0, 0.5068]]}}, "values": {"formation_energy_eV_per_atom": -0.521, "energy_above_hull_meV_per_atom": 33, "cohesive_energy_eV_per_atom": 3.79, "band_gap_eV": 0.0, "states_at_fermi_level_per_eV_per_atom": 0.4, "unenhanced_sommerfeld_coefficient_mJ_per_K2_per_mol_of_atoms": 0.95, "density_g_per_cm3": 8.31, "volume_Å3_per_atom": 23.06, "magnetic_order": "none", "formation_energy_with_spin_orbit_eV_per_atom": -0.501, "band_gap_with_spin_orbit_eV": 0.0, "states_at_fermi_level_with_spin_orbit_per_eV_per_atom": 0.44, "dimensions_of_bonding": 3, "is_polar": true, "nearest_neighbours_Å": {"Pt–Zn": 2.55, "Cu–Zn": 2.57, "Ba–Cu": 3.07}, "neighbours": {"Ba": "4 Cu (1 at 3.07 and 3 at 3.53 Å), 4 Pt (1 at 3.19 and 3 at 3.45 Å) and 6 Zn (3 at 3.67 and 3 at 3.83 Å)", "Pt": "3 Zn at 2.55 Å, 3 Cu at 2.64 Å and 4 Ba (1 at 3.19 and 3 at 3.45 Å)", "Cu": "3 Zn at 2.57 Å, 3 Pt at 2.64 Å and 4 Ba (1 at 3.07 and 3 at 3.53 Å)", "Zn": "3 Pt at 2.55 Å, 3 Cu at 2.57 Å and 6 Ba (3 at 3.67 and 3 at 3.83 Å)"}, "lowest_mixture_of_other_formulas": [{"formula": "BaPtZn", "space_group": "P6_3/mmc", "share_of_atoms": 0.75, "formation_energy_eV_per_atom": -0.738, "structure_is_from": "OQMD"}, {"formula": "Cu", "share_of_atoms": 0.25}], "energy_above_that_mixture_meV_per_atom": 33}, "notes_on_the_results": {"notes": ["No lower state came from starting with parallel spins."]}, "run_times": {"relaxation_and_ground_state": ["The learned potential PET-MAD, first guess at the structure, which DFT may not use (4 atoms): 10 s on 4 vCPUs (Intel Xeon).", "Our DFT code, r²SCAN single point, 4 runs (4 atoms): from 8 s (320 k-points, light settings) to 12 s (320 k-points, spin-polarised, light settings) on 4 vCPUs (AMD EPYC), summing to 40 s.", "Our DFT code, r²SCAN relaxation (4 atoms, 500 k-points, 6 steps): 17 s on 4 vCPUs (AMD EPYC).", "Our DFT code, r²SCAN relaxation (4 atoms, 2,560 k-points, 5 steps): 20 s on 16 vCPUs (AMD EPYC).", "Our DFT code, r²SCAN single point with band energies (4 atoms, 675 k-points, bands at 264 k-points): 26 s on 4 vCPUs (AMD EPYC).", "Our DFT code, r²SCAN single point with density of states (4 atoms, 1,568 k-points): 28 s on 4 vCPUs (AMD EPYC).", "Our DFT code, r²SCAN+SOC single point with density of states (4 atoms, 1,568 k-points): 27 s on 16 vCPUs (AMD EPYC).", "Together these used 21 vCPU-minutes."]}}